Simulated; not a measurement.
{"formula": "GdMoO5", "space_group": "P2_1/c", "property": "lattice thermal conductivity", "of": {"temperature_K": 300}, "method": {"name": "harmonic phonons by finite displacements in r²SCAN", "program": "Our DFT code for the forces and phonopy 4.13 for the interpolation, with our own scripts for the force constants and sums", "known_error": "In our tests of r²SCAN, 11 of 136 crystals with a measured structure had an imaginary mode, and in 7 crystals whose lowest mode was at 20i to 73i cm⁻¹, VASP's lay within 9 cm⁻¹ of it."}, "notes": ["The remaining notes are on the crystal's structure and ground state.", "The gap in r²SCAN is typically 20 to 30% too narrow, by our tests.", "r²SCAN can choose the wrong magnetic order, or give one to a crystal that really has none."], "caution": "Some of these results are doubtful; see the notes after them.", "structure": {"cell": {"a": 5.324, "b": 12.596, "c": 6.927, "beta": 116.42}, "sites": [["Gd", "4e", 0.1575, 0.0612, 0.2839], ["Mo", "4e", 0.4176, 0.1361, 0.8554], ["O", "4e", 0.0455, 0.5549, 0.9884], ["O", "4e", 0.2101, 0.0578, 0.9551], ["O", "4e", 0.2693, 0.6596, 0.419], ["O", "4e", 0.2722, 0.2389, 0.2659], ["O", "4e", 0.4845, 0.5771, 0.8392]], "relaxed_in": "r²SCAN", "starting_structure": "a calculated one from the Alexandria database"}, "values": {"conductivity_W_per_m_K": null}, "ground_state": {"method": "r²SCAN", "program": "our DFT code", "energy_above_hull_meV_per_atom": 53, "magnetic_order": "antiferromagnetic", "kind_of_order_is_decided_in_this_method": false}, "notes_on_the_results": {"notes": ["No conductivity was calculated, since the Boltzmann equation needs every phonon to be real.", "There are imaginary modes at 8 of the 8 wavevectors that were calculated. The lowest calculated mode is 40i cm⁻¹ at Γ. It has 78% of its kinetic energy on O and 18% on Mo. O moves furthest. So the crystal would distort at 0 K, unless zero-point motion prevents it. Heat can make such a structure stable, which harmonic phonons can't show.", "The remaining notes are on the crystal's structure and ground state.", "The magnetic order is undecided, since the lowest states are too close to rank with confidence."]}, "run_times": {"this_property": ["Our DFT code, r²SCAN single point, 191 runs (spin-polarised): from 30 s (28 atoms, 48 k-points) to 2.7 min (56 atoms, 24 k-points) on 16 vCPUs, summing to 4.8 h.", "Our DFT code, PBEsol+U single point (28 atoms, 24 k-points, spin-polarised): 67 s on 4 vCPUs (AMD EPYC).", "Our DFT code, PBEsol+U single point (28 atoms, 96 k-points, spin-polarised): 52 s on 16 vCPUs (AMD EPYC).", "Our DFT code, PBEsol+U relaxation (28 atoms, 24 k-points, spin-polarised, 8 steps): 51 s on 16 vCPUs (AMD EPYC).", "Our DFT code, PBEsol+U single point with band energies, 2 runs (28 atoms, 96 k-points, spin-polarised): 83 s (bands at 41 k-points) and 87 s (bands at 77 k-points) on 16 vCPUs (AMD EPYC).", "Our DFT code, PBEsol+U DFPT permittivity and Born charges with their ground state (28 atoms, 40 k-points, 48-point k-mesh for the field's response in a reduced basis, spin-polarised): 5.6 min on 16 vCPUs (AMD EPYC).", "phonopy, phonon spectrum and thermal properties from given force constants (28 atoms): 29 s on 4 vCPUs (Intel Xeon).", "phonopy, phonon density of states from given force constants (28 atoms): 7 s on 4 vCPUs (Intel Xeon).", "Together these used 79 vCPU-hours."]}}